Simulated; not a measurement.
{"formula": "LaFeF6", "space_group": "Fm-3m", "property": "infrared spectrum", "method": {"name": "r²SCAN+U (U = 2.5 eV on Fe), from the harmonic vibrations at Γ and the Born charges, with those charges from Berry phases, and with the electronic permittivity in HSE06", "program": "dft", "known_error": "In our tests of r²SCAN on 200 measured infrared and Raman lines of 41 crystals, half of the frequencies were within 1.6% and nine in ten within 7%, soft ones worst, but no intensity was compared with a measurement; none of those tests was on a magnet."}, "notes": ["In our tests HSE06's electronic permittivity was 5% below the measured one in MnO, and 7 to 25% below PBEsol+U's in four oxides.", "By symmetry, the optical modes are A1g + Eg + T2g, seen in Raman spectra alone; 3T1u, seen in infrared spectra alone; and T1g + T2u, seen in neither.", "Only a few kinds of bond are examined in naming a mode's motion, so it may also stretch others.", "The magnetic order has less symmetry than the atoms, and the modes are averaged over its domains, so any splitting that it causes is left out.", "The lines are at their harmonic, transverse frequencies, and a negative one is imaginary. Stability away from Γ wasn't calculated. Intensities are areas, averaged over directions and for a mole of the formula as it's written. A relative one has the largest as 100, and is null where symmetry forbids the line. Only the main shares of the kinetic energy are given.", "The remaining notes are on the crystal's structure and ground state.", "In our tests on five chlorides and bromides, the gap in r²SCAN with a U was up to 1.5 eV too narrow. We have tested no fluoride, whose gap may be several eV too narrow.", "r²SCAN+U can choose the wrong magnetic order, or give one to a crystal that really has none."], "caution": "Some of these results are doubtful; see the notes after them.", "structure": {"cell": {"a": 8.541}, "sites": [["La", "4a", 0, 0, 0], ["Fe", "4b", 0.5, 0.5, 0.5], ["F", "24e", 0.2731, 0, 0]], "relaxed_in": "r²SCAN+U (U = 2.5 eV on Fe)", "starting_structure": "a calculated one from the Alexandria database"}, "values": {"infrared_active_lines": 3, "strongest_line_cm-1": 445, "its_intensity_km_per_mol": 2687, "total_intensity_km_per_mol": 3433, "highest_polar_longitudinal_frequency_cm-1": 599, "lines": [{"frequency_cm-1": -22, "symmetry": "T1g", "relative_intensity": null, "raman_active": false, "kinetic_energy": "F 100%", "motion": "turns FeF₆ groups"}, {"frequency_cm-1": 126, "symmetry": "T2u", "relative_intensity": null, "raman_active": false, "kinetic_energy": "F 100%", "motion": "bends FeF₆ groups"}, {"frequency_cm-1": 147, "symmetry": "T1u", "relative_intensity": 27, "raman_active": false, "kinetic_energy": "F 62%, La 38%"}, {"frequency_cm-1": 227, "symmetry": "T2g", "relative_intensity": null, "raman_active": true, "kinetic_energy": "F 100%", "motion": "bends FeF₆ groups"}, {"frequency_cm-1": 289, "symmetry": "T1u", "relative_intensity": 0, "raman_active": false, "kinetic_energy": "Fe 60%, F 24%, La 16%", "motion": "bends FeF₆ groups"}, {"frequency_cm-1": 406, "symmetry": "Eg", "relative_intensity": null, "raman_active": true, "kinetic_energy": "F 100%", "motion": "stretches Fe–F antisymmetrically"}, {"frequency_cm-1": 445, "symmetry": "T1u", "relative_intensity": 100, "raman_active": false, "kinetic_energy": "F 77%, Fe 22%", "motion": "stretches Fe–F antisymmetrically"}, {"frequency_cm-1": 608, "symmetry": "A1g", "relative_intensity": null, "raman_active": true, "kinetic_energy": "F 100%", "motion": "stretches Fe–F symmetrically"}]}, "ground_state": {"method": "r²SCAN+U", "program": "dft", "energy_above_hull_meV_per_atom": 99, "magnetic_order": "antiferromagnetic"}, "notes_on_the_results": {"notes": ["The Born charges, as means over directions and each element's atoms, are 4.11 for La, 3.67 for Fe and −1.30 for F. A line's dipole needn't follow from the mean Born charges, since their principal values run from −2.63 to −0.63 for F. A flat surface's strongest phonon polariton, at which the permittivity is −1, lies at 550 cm⁻¹.", "The lowest vibration at Γ, at 22i cm⁻¹, is too near zero to tell whether the crystal would distort."]}, "run_times": {"this_property": ["r²SCAN+U finite-difference Γ-point phonons with their ground state (16 atoms, 32 k-points, spin-polarised): 58 s on 16 vCPUs (Intel Xeon).", "r²SCAN+U single point with Berry-phase polarisation (16 atoms, 4×4×4 k-mesh, spin-polarised): 20 s on 4 vCPUs (Intel Xeon).", "r²SCAN+U single point with Berry-phase polarisation, 6 runs (16 atoms, 4×4×4 k-mesh, spin-polarised): 11 to 19 s each on 16 vCPUs, summing to 81 s.", "HSE06 single point (16 atoms, 16 k-points, spin-polarised): 21 s on 16 vCPUs (AMD EPYC).", "HSE06 DFPT permittivity and Born charges with their ground state (16 atoms, 16 k-points, further k-points of its own for the field's response, spin-polarised): 99 s on 32 vCPUs (Intel Xeon).", "Together these used 97 vCPU-minutes."]}}